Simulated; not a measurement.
{"formula": "NaAg(CN)2", "space_group": "C2/c", "property": "elastic stiffness", "method": {"name": "r²SCAN, from the stresses under small strains with the atoms relaxed, at 0 K", "program": "dft", "known_error": "In our tests of r²SCAN on semiconductors and insulators without moments, the bulk modulus was typically 6% from the measured one (167 crystals), and the shear modulus 4%, mostly too high (57)."}, "notes": ["The remaining notes are on the crystal's structure and ground state.", "The gap in r²SCAN is typically 20 to 30% too narrow, by our tests."], "caution": "Some of these results are doubtful; see the notes after them.", "structure": {"cell": {"a": 6.307, "b": 3.614, "c": 18.073, "beta": 86.91}, "sites": [["Na", "4e", 0, 0.642, 0.25], ["Ag", "4c", 0.25, 0.25, 0], ["C", "8f", 0.2031, 0.1758, 0.1113], ["N", "8f", 0.1781, 0.1378, 0.175]], "relaxed_in": "r²SCAN", "starting_structure": "a measured one from the Crystallography Open Database"}, "values": {"bulk_modulus_GPa": null, "shear_modulus_GPa": null, "young_modulus_GPa": null, "poisson_ratio": null, "elastically_stable": null, "elastic_constants_GPa": null, "density_g_per_cm3": 2.95}, "ground_state": {"method": "r²SCAN", "program": "dft", "energy_above_hull_meV_per_atom": 230, "magnetic_order": "none"}, "notes_on_the_results": {"notes": ["A strain of about 1% moves atoms by up to 0.41 Å, too far for the stresses to be taken as linear in it, so there are no reliable elastic constants. The crystal is very soft along that motion, or unstable. Atoms of the site N move furthest, one of them roughly along b, under the strain ε₃ = +1%, ε₅ = +0.1% (x along a and y in the plane of a and b).", "A linear fit to the stresses all the same gives, in GPa, C₁₁ = 23.6, C₁₂ = 7.5, C₁₃ = 8.3, C₂₂ = 26.0, C₂₃ = 13.7, C₃₃ = 40.9, C₄₄ = 0.4, C₅₅ = 0.3, C₆₆ = 7.9, C₁₅ = 1.6, C₂₅ = −1.8, C₃₅ = −0.7, C₄₆ = −1.1 (atoms relaxed under strains of about 1%, x along a and y in the plane of a and b). By those the crystal would be mechanically unstable, but such a fit can't show that it is. These numbers may be far off, and don't count as results.", "The remaining notes are on the crystal's structure and ground state.", "The crystal's relaxation moved far from the starting structure."]}, "run_times": {"this_property": ["r²SCAN relaxation in a fixed cell for the elastic constants, 8 runs (12 atoms, 96 k-points): from 9 s (4 steps) to 45 s (9 steps) on 16 vCPUs (Intel Xeon), summing to 2.9 min."]}}